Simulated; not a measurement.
{"formula": "CdS", "space_group": "P6_3mc", "property": "the elastic constants, and the bulk, shear and Young's moduli", "method": {"name": "small strains, starting from the crystal as relaxed in rev-vdW-DF2", "program": "VASP 6.6.1", "run_in": "rev-vdW-DF2", "as_run": ["VASP strained the relaxed crystal, in rev-vdW-DF2."], "in_general": "The cell is strained slightly along each independent direction, its atoms are relaxed, and the elastic constants are read from the stresses, in the ground state's own method and magnetic order. The moduli are Hill's means for a dense polycrystal at 0 K. They say how a perfect crystal gives at first, and nothing of when it yields or breaks. Our DFT code, VASP or ABINIT gives the forces and stresses, and our own scripts fit the constants to them. Outside our DFT code they also relax the atoms, and they correct VASP's stress for its cutoff."}, "notes": ["VASP strained the relaxed crystal, in rev-vdW-DF2."], "values": {"bulk_modulus_in_GPa": 57, "shear_modulus_in_GPa": 16, "Young's_modulus_in_GPa": 43}, "structure": {"cell": {"a": 4.161, "c": 6.782}, "sites": [["Cd", "2b", "1/3", "2/3", 0], ["S", "2b", "1/3", "2/3", 0.376]], "relaxed_in": "rev-vdW-DF2", "starting_structure": "a measured one from the Crystallography Open Database"}, "notes_on_the_results": {"notes": ["Elastic constants in GPa (atoms relaxed under strains of about 1%, x along a and y in the plane of a and b): C₁₁ = 78.9, C₁₂ = 49.1, C₁₃ = 41.8, C₃₃ = 88.6, C₄₄ = 13.6.", "A polycrystal, by Hill's mean: bulk modulus 56.9 GPa, shear modulus 15.7 GPa, Young's modulus 43.1 GPa, Poisson's ratio 0.37."]}, "run_times": {"this_calculation": ["The learned potential PET-OMat, finite-difference Hessian to precondition DFT's relaxation, 5 runs (4 atoms): 10 to 12 s each on 4 vCPUs (AMD EPYC), summing to 52 s.", "VASP, rev-vdW-DF2 relaxation in a fixed cell for the elastic constants, 5 runs (4 atoms, 245 k-points): from 23 s (1 step) to 1.8 min (3 steps) on 16 vCPUs, summing to 5.4 min.", "Together these used 90 vCPU-minutes."]}}